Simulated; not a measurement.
{"formula": "Hf3FeC", "space_group": "Cmcm", "property": "relaxed structure and formation energy", "method": {"name": "r²SCAN", "program": "dft", "known_error": "On magnetic metals in our tests, it missed measured formation enthalpies by 0.08 eV per atom and volumes by 2% on average. Its competing phases and elements may have used any of our builds. Put on one zero, their energies agreed within 0.13 meV per atom in nine of ten, but about one magnetic run in fifty ended in another state."}, "notes": ["A learned potential took the relaxation's first steps, and DFT finished it. No distortion of lower symmetry was looked for, except any that an order of spins or orbitals brings, so the crystal may be unstable against one.", "The values with spin–orbit coupling rest on a further run, with no atom moved and the spins started along c. All the others leave it out.", "The hull is built from a list of measured and predicted phases of these elements, in the same method. Most of those were relaxed by a learned potential and then loosely by DFT, which in a few left the potential's cell as it was.", "In our tests the cohesive energies of 22 transition metals missed by 0.4 eV per atom on average, and a compound carries its elements' errors in proportion.", "The states at the Fermi level are averaged over about 0.1 eV.", "A label such as Hf1 counts that element's sites, in the structure's order.", "Our list of phases has no other structure of this formula, so none was compared.", "r²SCAN puts the magnetic metals Cr, Fe and Co too low in energy beside many of their compounds, so one that has been made can seem unstable, most of all where that element is among its competing phases. In our tests, the formation energies of CoSb, Co₂P, Zr₂Co, HfCo₂, FeGe, FeSi and Cr₃Si lay about 0.1 to 0.2 eV per atom above measured ones, but those of Pt's alloys with Cr or Fe (CrPt₃, FePt, FePt₃ and Fe₃Pt) lay about as far below.", "r²SCAN can give a metal moments that are too large, or that the real one lacks, and can choose the wrong order."], "structure": {"cell": {"a": 3.277, "b": 11.444, "c": 8.752}, "sites": [["Hf", "4c", 0, 0.0588, 0.25], ["Hf", "8f", 0, 0.3686, 0.0574], ["Fe", "4c", 0, 0.7422, 0.25], ["C", "4a", 0, 0, 0]], "relaxed_in": "r²SCAN", "before_relaxation": {"source": "a calculated one from the Open Quantum Materials Database", "space_group": "Cmcm", "cell": {"a": 3.272, "b": 11.243, "c": 8.714}, "sites": [["Hf", "4c", 0, 0.0659, 0.25], ["Hf", "8f", 0, 0.3655, 0.0619], ["Fe", "4c", 0, 0.7459, 0.25], ["C", "4a", 0, 0, 0]]}}, "values": {"formation_energy_eV_per_atom": -0.43, "energy_above_hull_meV_per_atom": 112, "cohesive_energy_eV_per_atom": 6.7, "band_gap_eV": 0.0, "states_at_fermi_level_per_eV_per_atom": 0.64, "unenhanced_sommerfeld_coefficient_mJ_per_K2_per_mol_of_atoms": 1.5, "density_g_per_cm3": 12.21, "volume_Å3_per_atom": 16.41, "magnetic_order": "antiferromagnetic", "kind_of_order_is_decided_in_this_method": true, "net_moment_μB_per_formula_unit": 0.0, "formation_energy_with_spin_orbit_eV_per_atom": -0.436, "band_gap_with_spin_orbit_eV": 0.0, "states_at_fermi_level_with_spin_orbit_per_eV_per_atom": 0.63, "dimensions_of_bonding": 3, "is_polar": false, "nearest_neighbours_Å": {"Hf–C": 2.28, "Hf–Fe": 2.66}, "neighbours": {"Hf1": "2 C at 2.29 Å (146° apart), 2 Fe at 2.66 Å and 10 Hf (4 at 3.20, 4 at 3.26 and 2 at 3.28 Å)", "Hf2": "2 C at 2.28 Å (92° apart), 3 Fe (2 at 2.76 and 1 at 2.97 Å) and 10 Hf at 3.17 to 3.37 Å", "Fe": "8 Hf (2 at 2.66, 4 at 2.76 and 2 at 2.97 Å)", "C": "6 Hf (4 at 2.28 and 2 at 2.29 Å) [CHf₆ octahedron]"}, "shortest_distances_of_other_pairs_Å": {"Fe–Fe": 3.28}, "lowest_mixture_of_other_formulas": [{"formula": "Hf3C2", "space_group": "Fddd", "share_of_atoms": 0.5, "formation_energy_eV_per_atom": -0.929, "structure_is_from": "Alexandria"}, {"formula": "HfFe2", "space_group": "Fd-3m", "share_of_atoms": 0.3, "formation_energy_eV_per_atom": -0.256, "structure_is_from": "the Materials Project"}, {"formula": "Hf", "share_of_atoms": 0.2}], "energy_above_that_mixture_meV_per_atom": 112}, "notes_on_the_results": {"notes": ["The formation energy is relative to hcp Hf, ferromagnetic bcc Fe and graphite."]}, "run_times": {"relaxation_and_ground_state": ["The learned potential PET-OMat, first guess at the structure, which DFT may not use (10 atoms): 8 s on 4 vCPUs (AMD EPYC).", "r²SCAN single point, 8 runs (10 atoms): from 27 s (288 k-points, light settings) to 2.0 min (288 k-points, spin-polarised, light settings) on 4 vCPUs (Intel Xeon), summing to 9.3 min.", "r²SCAN single point, 22 runs (spin-polarised): from 16 s (10 atoms, 288 k-points, light settings) to 2.4 min (40 atoms, 72 k-points, light settings) on 16 vCPUs, summing to 19 min.", "r²SCAN relaxation, 3 runs (10 atoms, 288 k-points, spin-polarised): from 24 s (6 steps) to 83 s (7 steps) on 16 vCPUs, summing to 2.4 min.", "r²SCAN single point with band energies (10 atoms, 600 k-points, bands at 238 k-points, spin-polarised): 89 s on 16 vCPUs (Intel Xeon).", "r²SCAN single point with density of states (10 atoms, 108 k-points, 864-point k-mesh for the density of states, spin-polarised): 42 s on 16 vCPUs (Intel Xeon).", "r²SCAN+SOC single point with density of states (10 atoms, 108 k-points, 864-point k-mesh for the density of states): 2.9 min on 16 vCPUs (Intel Xeon).", "Together these used 7.6 vCPU-hours."]}}